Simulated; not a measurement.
{"formula": "Rb3U2Ge2O11", "space_group": "P2_1/c", "property": "effective masses", "method": {"name": "r²SCAN+U without spin–orbit coupling or phonons, as the bare bands' conductivity masses, averaged over each edge's carriers at 300 K", "program": "The DFT code and BoltzTraP2 26.3.1"}, "notes": ["A carrier's mass is the harmonic mean over directions.", "The distance to the next band is the least at one k-point, among the states within 0.1 eV of the edge.", "A density-of-states mass is that of one band with both spins which would hold as many carriers.", "The moments are held in their order, which a real crystal may have lost at 300 K. Another order, even of nearly the same energy, can halve or double a heavy mass.", "Values are capped at 50 mₑ. A heavier mass is only rough, and the interpolation's noise can make it far too light.", "These masses can depend strongly on the U, and with the same U two codes differed by a quarter in one of our tests. Real carriers in such a crystal may hop as small polarons, which are left out.", "In reality an actinide's 5f bands are much changed by spin–orbit coupling and by correlation, which are left out, so the figures for any edge that is made of them are only a rough guide.", "Coordinates of k are in the reciprocal axes of the conventional cell.", "The remaining notes are on the crystal's structure and ground state.", "The ground state's moments on uranium are the spins alone, without the orbital moments that spin–orbit coupling brings. The real moments on uranium, and their order, may be quite different, or they may vanish.", "In our tests on UO₂, CeO₂ and CeF₃, the gap in r²SCAN+U was about 1 to 3 eV too narrow (against the measured gaps in Chen and Kaltsoyannis, J. Phys. Chem. C 126, 11426, 2022; Lukens et al., Chemical Science, 2023; and Itoh et al., Journal of Luminescence, 2009).", "With spin–orbit coupling a gap in r²SCAN+U is usually too narrow, so it needn't be nearer the real one than the gap without.", "r²SCAN+U can choose the wrong magnetic order, or give one to a crystal that really has none."], "caution": "Some of these results are doubtful; see the notes after them.", "structure": {"cell": {"a": 6.991, "b": 12.24, "c": 15.765, "beta": 105.32}, "sites": [["Rb", "4e", 0.006, 0.1501, 0.5886], ["Rb", "4e", 0.0475, 0.6605, 0.1615], ["Rb", "4e", 0.4884, 0.1729, 0.0747], ["U", "2a", 0, 0, 0], ["U", "2d", 0.5, 0, 0.5], ["U", "4e", 0.3464, 0.5571, 0.7439], ["Ge", "4e", 0.2019, 0.0722, 0.8243], ["Ge", "4e", 0.4564, 0.2079, 0.3408], ["O", "4e", 0.0364, 0.607, 0.7393], ["O", "4e", 0.0469, 0.1484, 0.0027], ["O", "4e", 0.1893, 0.5224, 0.4048], ["O", "4e", 0.2415, 0.053, 0.4761], ["O", "4e", 0.268, 0.5224, 0.6135], ["O", "4e", 0.2939, 0.1145, 0.2746], ["O", "4e", 0.3128, 0.1932, 0.8787], ["O", "4e", 0.3362, 0.0238, 0.7527], ["O", "4e", 0.3942, 0.6446, 0.0658], ["O", "4e", 0.4049, 0.73, 0.7227], ["O", "4e", 0.4198, 0.5941, 0.8767]], "relaxed_in": "r²SCAN+U (U = 1 eV on uranium)", "starting_structure": "a calculated one from the Materials Project"}, "values": {"electron_mass_mₑ": "over 50", "electron_masses_by_direction_mₑ": {"at 23° from [101]": "over 50", "along b": "over 50", "at 20° from [10−1]": "over 50"}, "electron_density_of_states_mass_mₑ": 22, "effective_density_of_conduction_states_at_300_K_per_cm3": 2.6e+21, "conduction_bottom_at": "zone-boundary point k = (0.5, 0, 0)", "distance_to_the_next_conduction_band_of_its_spin_eV": 0.0, "distance_to_the_conduction_bottom_of_the_other_spin_eV": 0.01, "hole_mass_mₑ": "over 50", "hole_masses_by_direction_mₑ": {"along b": "over 50", "at 3° from a": "over 50", "at 3° from the normal to the ab plane": "over 50"}, "hole_density_of_states_mass_mₑ": 24, "effective_density_of_valence_states_at_300_K_per_cm3": 2.9e+21, "valence_top_at": "zone-boundary point k = (0.5, 0, 0)", "distance_to_the_next_valence_band_of_its_spin_eV": 0.0, "distance_to_the_valence_top_of_the_other_spin_eV": 1.17}, "ground_state": {"method": "r²SCAN+U", "program": "dft", "energy_above_hull_meV_per_atom": 0, "magnetic_order": "ferromagnetic", "kind_of_order_is_decided_in_this_method": false}, "notes_on_the_results": {"notes": ["Electrons, whose edge lies at the zone-boundary point k = (0.5, 0, 0): 63000 mₑ at 23° from [101], 95000 along b and over 100000 at 20° from [10−1], with a harmonic mean of 90000. Their density-of-states mass, that of one band with both spins which would hold as many carriers as all their valleys do, is 22.2 mₑ. Two bands of one spin meet at the edge, to within 5 meV. The other spin's edge lies about 0.01 eV higher.", "Holes, whose edge lies at the zone-boundary point k = (0.5, 0, 0): 19000 mₑ along b, 38000 at 3° from a and 93000 at 3° from the normal to the ab plane, with a harmonic mean of 34000. Their density-of-states mass, that of one band with both spins which would hold as many carriers as all their valleys do, is 23.7 mₑ. Four bands of one spin meet at the edge, to within 5 meV. The other spin's edge lies about 1.17 eV lower.", "The gap of these bands, 1.68 eV, is well under HSE06's, 3.14, so their edges may be other states than the real ones, or have other shapes.", "The interpolation failed our checks on a uniform k-mesh of 54 points, so these masses are from one of 126, with any finer points near the band edges.", "A check of the slopes at some points suggests that the interpolation makes the electrons about 13% too heavy.", "The remaining notes are on the crystal's structure and ground state.", "The magnetic order is undecided, since the lowest states are too close to rank with confidence.", "The ground state's band edges weren't searched for again with spin–orbit coupling, so its gap with that may be too wide."], "on_the_method": {"known_error": "We have no test on magnets or on bands as narrow as its electrons' and holes', whose masses depend strongly on the functional and the U, and whose real carriers often hop as small polarons."}}, "run_times": {"this_property": ["r²SCAN+U single point with band energies, 10 runs (72 atoms, 36 k-points, spin-polarised): from 6.2 min (bands at 20 k-points) to 44 min (bands at 160 k-points) on 16 vCPUs, summing to 4.3 h.", "r²SCAN+U single point with band energies, 3 runs (72 atoms, 36 k-points, spin-polarised): from 4.6 min (bands at 44 k-points) to 8.4 min (bands at 28 k-points) on 32 vCPUs, summing to 21 min.", "BoltzTraP2, band interpolation and Boltzmann transport, 2 runs (72 atoms, 26 bands): 3 s (44 irreducible k-points) and 4 s (20 irreducible k-points) on 4 vCPUs (AMD EPYC).", "Together these used 79 vCPU-hours."]}}